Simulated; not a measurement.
{"formula": "CoCr2Se4", "space_group": "Fd-3m", "property": "orbital make-up of the electronic states", "method": {"name": "r²SCAN, with Löwdin's projections of the states", "program": "our DFT code", "known_error": "In our tests on 61 crystals, our DFT code and VASP agreed within 0.05 eV on a centre and 1 point on a share nine times in ten, but another choice of orbitals often changes a share by 10 to 60% of itself, and typically moves a centre by 0.1 eV, or by 0.3 for an early metal's d and 0.7 for a metal's p."}, "notes": ["Our DFT code projects the states on free atoms' orbitals, made orthogonal by Löwdin's method, and our own script averages over energy, so counts and shares are approximate.", "A shell's centre is the mean energy of the middle 80% of its filled states, over all its element's atoms, and its marks are the means around their 10% and 90% points. Its count includes its share of the bonds, so a formally empty shell has one too.", "Energies are from the valence-band top, and states are counted down to −12 eV, or −17 for Cr 3d and Se 4p. A shell may have gaps between its marks, so its centre is a mean and needn't be a level. Weight in a distant band can pull a mark far out, and the centre too.", "The shares of the highest filled and the lowest empty state are means over any states that are degenerate with them. Those within 0.3 eV can differ, since a flatter band nearby can outweigh that state.", "The rest of the states lies in shells that aren't named, such as most elements' outer s, or in no orbital, as between the atoms. Most metals' empty p shells aren't projected on, so their neighbours' counts and shares take in part of that weight.", "These states are calculated without spin–orbit coupling, which would split Se 4p.", "The remaining notes are on the crystal's structure and ground state.", "r²SCAN's large moments can open a gap in a chalcogenide or pnictide of Fe, Co or Ni that is really a metal, as FeSe is, though a real gap may also be over twice as wide.", "r²SCAN can choose the wrong magnetic order, or give one to a crystal that really has none."], "structure": {"origin_choice": 2, "cell": {"a": 10.451}, "sites": [["Co", "8a", 0.125, 0.125, 0.125], ["Cr", "16d", 0.5, 0.5, 0.5], ["Se", "32e", 0.2581, 0.2581, 0.2581]], "relaxed_in": "r²SCAN", "starting_structure": "a calculated one from the Alexandria database"}, "values": {"filled_shells": {"Co 3d": {"electrons_per_atom": 7.4, "centre_eV": -2.9, "lower_mark_eV": -4.8, "upper_mark_eV": -1.1}, "Cr 3d": {"electrons_per_atom": 4.7, "centre_eV": -2.4, "lower_mark_eV": -5.0, "upper_mark_eV": -1.3}, "Se 4p": {"electrons_per_atom": 4.7, "centre_eV": -3.24, "lower_mark_eV": -5.3, "upper_mark_eV": -1.2}}, "shares_within_0.3_eV_of_the_valence_band_top_percent": {"Se 4p": 69, "Co 3d": 20, "Cr 3d": 8, "the rest": 3}, "shares_within_0.3_eV_of_the_conduction_band_bottom_percent": {"Co 3d": 53, "Cr 3d": 26, "Se 4p": 10, "the rest": 11}, "shares_of_the_highest_filled_state_percent": {"Se 4p": 90, "Co 3d": 9, "the rest": 1}, "shares_of_the_lowest_empty_state_percent": {"Co 3d": 62, "Cr 3d": 22, "Se 4p": 1, "the rest": 15}, "other_spins_edge_below_the_valence_band_top_eV": 0.2, "other_spins_edge_above_the_conduction_band_bottom_eV": 0.6, "top_and_bottom_have_opposite_spins": true}, "ground_state": {"method": "r²SCAN", "program": "our DFT code", "energy_above_hull_meV_per_atom": 0, "magnetic_order": "ferrimagnetic"}, "run_times": {"this_property": ["Our DFT code, r²SCAN single point with density of states (14 atoms, 5×5×5 k-mesh, 9×9×9 k-mesh for the density of states, spin-polarised): 22 s on 16 vCPUs (AMD EPYC)."]}}